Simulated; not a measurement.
{"formula": "MgVO3", "space_group": "Cmcm", "property": "vacancy", "of": {"defect": "V vacancy", "charge": 0}, "method": {"name": "r²SCAN+U (U = 1 eV on V) supercell, relaxed in a fixed cell", "program": "dft"}, "notes": ["It is in an antiferromagnetic supercell of 80 atoms that repeats every 10.5 Å.", "With a U, the energy of elemental V has a shift that is fitted to measured formation enthalpies.", "In the compound the chemical potential of V is at most its element's, and wherever it is lower, the vacancy costs less by as much.", "Only the neutral defect was calculated, though in a crystal with a gap a charged one may cost less.", "The remaining notes are on the crystal's structure and ground state.", "r²SCAN+U can choose the wrong magnetic order, or give one to a crystal that really has none.", "A U can give moments to a compound with one d electron that really has none, as it does the metal SrVO₃, and VO₂, whose ions really pair."], "caution": "The crystal's structure or ground state is in some doubt; see the notes after the results.", "values": {"formation_energy_with_its_atom_put_in_its_element_eV": 6.77, "element_as": "V's fitted energy", "change_of_net_moment_muB": 5.0}, "structure": {"cell": {"a": 5.258, "b": 10.104, "c": 5.229}, "sites": [["Mg", "4c", 0, 0.0743, 0.25], ["V", "4c", 0, 0.4294, 0.25], ["O", "4c", 0, 0.2663, 0.25], ["O", "8e", 0.2623, 0, 0]], "relaxed_in": "r²SCAN+U (U = 1 eV on V)", "starting_structure": "a measured one from the Crystallography Open Database"}, "ground_state": {"method": "r²SCAN+U", "program": "dft", "energy_above_hull_meV_per_atom": 0, "magnetic_order": "antiferromagnetic", "kind_of_order_is_decided_in_this_method": false}, "notes_on_the_results": {"notes": ["Relaxing moves the nearest atoms: 5 O by 0.12 to 1.41 Å outwards. That counts only the distance from the site, and the whole move is up to 1.97 Å. The distances that shorten by 0.4 Å or more, to under 3.6 Å, are 1 O–V from 4.20 to 1.68 Å, 1 Mg–V from 3.71 to 3.08 Å, 1 Mg–O from 4.04 to 3.06 Å, 1 O–V from 4.30 to 3.35 Å, 1 Mg–O from 4.32 to 3.32 Å, 1 O–V from 4.04 to 3.60 Å and 6 more, which may include new bonds. One further O atom moves by 0.6 Å.", "The crystal's gap in r²SCAN+U is 2.53 eV, and the vacancy leaves 2.0 empty states in it, about 1.0 eV above the valence band, and 14.0 empty states in it, about 1.9 eV above the valence band (from 1.5 to 2.2 eV in this cell). Further empty levels lie down to about 0.2 eV under the conduction band, and its filled levels lie up to about 0.2 eV above the valence band.", "If V's charge in the crystal is +4, as was assumed, its vacancy leaves four holes. A U can hold them on single atoms, so relaxations were started with them on chosen atoms, and with none chosen. In the lowest, they go mainly to 2 V at 3.0 Å and 2 V at 5.2 Å from the empty site. The moment within those atoms' spheres is 0.0 μB, against 0.7 in the crystal. Of the four starts, three ended in that state. The start on 2 V at 3.0 Å, 1 V at 5.2 Å and 1 V at 5.3 Å ended with them partly on 2 V at 3.0 Å, 1 V at 5.2 Å and 1 V at 5.3 Å, 0.32 eV higher, and with a net moment of 3.0 μB in the cell against the lowest's 5.0. No start put a lone hole on a single anion. Other placements may be lower.", "A learned potential (PET-OMat) gave DFT its first guess. It also pushed the atoms around this vacancy to look for other minima, and the lowest that it reached in that way led DFT to the form that counts. Such a search can miss a still lower one. Three further starting structures for DFT had a new bond or two between the vacancy's anions. Those gave no clearly lower form. Also relaxed: the same site from a starting structure with bonded anions, 1.39 eV higher (its largest move is O's 1.41 Å and its shortest new contact is Mg–O at 2.15 Å); the same site from its first guess, 1.42 eV higher (its largest move is O's 1.42 Å and its shortest new contact is Mg–O at 2.15 Å); the same site from a starting structure with bonded anions, 5.04 eV higher (its largest move is O's 1.41 Å and its shortest new contact is O–O at 1.47 Å).", "The remaining notes are on the crystal's structure and ground state.", "The crystal's relaxation began in space group Cmc2_1 with 10 atoms in the primitive cell, and ended within 0.03 Å of the higher symmetry of space group Cmcm.", "The magnetic order is undecided, since the lowest states are too close to rank with confidence.", "The gap depends on the order: in r²SCAN+U and on the same k-points, another state, with a net moment of 1.0 μB per formula unit, has a gap that is 0.14 eV narrower."]}, "run_times": {"this_property": ["The learned potential PET-OMat, relaxations of a supercell with a vacancy (79 atoms, 1 defect position): 3.8 min on 16 vCPUs (AMD EPYC).", "r²SCAN+U relaxation in a fixed cell, 17 runs (5 k-points, spin-polarised): from 2.5 min (80 atoms, 9 steps) to 12 min (79 atoms, 26 steps) on 16 vCPUs (AMD EPYC), summing to 2.0 h.", "r²SCAN+U single point (20 atoms, 20 k-points, spin-polarised): 14 s on 4 vCPUs (AMD EPYC).", "r²SCAN+U single point, 3 runs (spin-polarised): from 11 s (20 atoms, 80 k-points) to 1.9 min (79 atoms, 20 k-points) on 16 vCPUs (AMD EPYC), summing to 3.9 min.", "Together these used 35 vCPU-hours.", "Its runs, timed or not, include those on the perfect crystal, but not any shared ones behind its element's energy."]}}